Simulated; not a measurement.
{"formula": "Sr6As2PI3", "space_group": "C2/m", "property": "refractive index and optical absorption", "method": {"name": "r²SCAN+rVV10 by independent particles, moved to HSE06's gap, without excitons, local fields, phonons or spin–orbit coupling", "program": "dft", "known_error": "In our tests on 54 crystals with direct gaps over 1.2 eV, it missed the refractive index measured below the gap by 3% on average, while Abbe numbers were about a quarter too high, and absorption near the edge was often only half the measured."}, "notes": ["If p, d or f levels of I form a band edge, spin–orbit coupling mixes them, which can brighten a weak or forbidden transition, though not one that parity forbids, and can shrink the spread between polarisations.", "The onsets share the error of HSE06's gap. In our tests on 150 semiconductors to which it gave 1 to 4 eV, HSE06 missed the measured gap by 0.3 eV on average, and was up to about 1 eV too narrow in ionic ones.", "Coordinates of k are in the reciprocal axes of the conventional cell.", "The remaining notes are on the crystal's structure and ground state.", "The gap in r²SCAN+rVV10 is typically 20 to 30% too narrow, by our tests."], "structure": {"cell": {"a": 7.9, "b": 13.683, "c": 8.2, "beta": 108.73}, "sites": [["Sr", "4i", 0.2626, 0, 0.8014], ["Sr", "8j", 0.2306, 0.1644, 0.1985], ["As", "4g", 0, 0.3333, 0], ["P", "2a", 0, 0, 0], ["I", "2d", 0, 0.5, 0.5], ["I", "4h", 0, 0.1671, 0.5]], "relaxed_in": "r²SCAN+rVV10", "starting_structure": "a calculated one from the Alexandria database"}, "values": {"refractive_index_at_long_wavelengths": 2.33, "electronic_permittivity": 5.41, "refractive_index_at_589_nm": 2.6, "refractive_index_at_589_nm_by_polarisation": {"perpendicular to the ab plane": 2.56, "along b": 2.62, "along a": 2.62}, "birefringence_at_long_wavelengths": 0.003, "birefringence_at_589_nm": 0.066, "abbe_number": null, "onset_of_direct_absorption_at_1_per_μm_eV": 2.31, "onset_above_band_gap_eV": 0.16, "onset_of_direct_absorption_at_10_per_μm_eV": 2.78, "direct_absorption_at_589_nm_per_μm": 0, "efficiency_of_an_ideal_solar_cell_0.5_μm_thick_by_direct_absorption_percent": 14.7}, "ground_state": {"method": "r²SCAN+rVV10", "program": "dft", "energy_above_hull_meV_per_atom": 0, "magnetic_order": "none"}, "notes_on_the_results": {"notes": ["Every transition is moved up by 0.43 eV, which makes the least direct gap 2.30 eV, as in HSE06. The band gap in HSE06 is 2.15 eV, and without phonons nothing is absorbed between the two.", "The transition across r²SCAN+rVV10's least direct gap, at the zone-boundary point k = (0.5, 0.5, −0.5), is weak: its Kane energy 2|p|²/m is 0.69 eV, as a mean over polarisations. The first transition at that point whose mean Kane energy is 1 eV or more lies 1.08 eV higher.", "Some polarisation reaches 1 per μm at 2.30 eV, and at 2.46 eV all of them do, a spread of 0.16 eV. The first polarisation lies along a and the last perpendicular to the ab plane, 90° apart.", "Up to 9 eV, the mean ε₂, smoothed by 0.1 eV, has peaks of 6.8 at 4.1 eV, 5.5 at 5.6 eV, 6.3 at 7.1 eV and 5.3 at 8.6 eV.", "The mean index rises by 0.3103 from 656 to 486 nm, for an Abbe number of 5.2, which doesn't count, since the crystal absorbs at or near those wavelengths.", "Sunlight (AM1.5G) offers 11.5 mA/cm² above the band gap of 2.15 eV, of which a film 500 nm thick on a mirror, with no reflection at its front, absorbs 8.6 by direct transitions. With only the radiative loss of a perfect absorber with that gap, a film's efficiency would be 14.7%.", "Spin–orbit coupling, which is left out, narrows the band gap by 0.08 eV, but hardly changes the least direct one."]}, "run_times": {"this_property": ["HSE06 single point with band energies (12 atoms, 3×3×3 k-mesh, bands at 6 k-points): 16 s on 16 vCPUs (AMD EPYC).", "r²SCAN+rVV10 single point with independent-particle optics (12 atoms, 36 k-points, 175 bands, k·p interpolation between the k-points): 4.8 min on 4 vCPUs (Intel Xeon).", "r²SCAN+rVV10 single point with independent-particle optics (12 atoms, 36 k-points, 1 k-point for the optics, 55 empty bands): 86 s on 4 vCPUs (Intel Xeon).", "Together these used 29 vCPU-minutes."]}}